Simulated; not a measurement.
{"formula": "Au5Zn6", "space_group": "Immm", "property": "Bader charges", "method": {"name": "r²SCAN, with Bader's analysis of the density", "program": "our DFT code", "known_error": "In our tests on over 100 crystals, our DFT code's and VASP's mean charges of an element differed by 0.01 e in the median, and by about 0.3 e at most, in perchlorates, where our DFT code's match a calculation with all the electrons."}, "notes": ["Sites are numbered by element in the order of the structure's list, and are given only where an element's atoms differ by 0.05 e or more.", "A Bader charge is not an oxidation state: in a salt it's usually smaller, and in an alloy it also counts how the atoms share the space.", "Our own script averages the atoms' charges, and gives any maximum of the density on a bond between two like atoms of a non-metal or metalloid to those atoms.", "Electrons between the atoms, as in an electride, count as an atom's unless the density has a maximum there.", "The values leave out spin–orbit coupling."], "structure": {"cell": {"a": 4.306, "b": 6.499, "c": 12.782}, "sites": [["Au", "2a", 0, 0, 0], ["Au", "4i", 0, 0, 0.3336], ["Au", "4j", 0.5, 0, 0.1714], ["Zn", "4h", 0, 0.2342, 0.5], ["Zn", "8l", 0, 0.2652, 0.1541]], "relaxed_in": "r²SCAN", "starting_structure": "a calculated one from the Alexandria database"}, "values": {"mean_charges_e": {"Au": -0.68, "Zn": 0.56}, "charges_of_unlike_sites_e": {"Au1": -0.79, "Au2": -0.76, "Au3": -0.54}, "mean_basin_volumes_Å3": {"Au": 20.6, "Zn": 12.6}}, "ground_state": {"method": "r²SCAN", "program": "our DFT code", "energy_above_hull_meV_per_atom": 16, "magnetic_order": "none"}, "run_times": {"this_property": ["Our DFT code, r²SCAN single point with Bader charges (11 atoms, 480 k-points): 40 s on 4 vCPUs (AMD EPYC)."]}}